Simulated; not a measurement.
{"formula": "FeRh2Cu2", "space_group": "R-3m", "property": "magnetic ground state among collinear orders", "method": {"name": "r²SCAN", "program": "dft", "known_error": "On metals of V to Ni other than oxides and halides in our tests, it told rightly whether a magnet has a net moment or is an antiferromagnet in 82 of 96, made strong magnets' net moments 14% too large on average, and gave moments to 13 of 22 that have no magnetic order. Its competing phases and elements may have used any of our builds. Put on one zero, their energies agreed within 0.13 meV per atom in nine of ten, but about one magnetic run in fifty ended in another state."}, "notes": ["The moments are spins alone, and a site's is that within a sphere whose radius is about 0.4 of its atom's shortest bond.", "Moments that are too large can reverse the polarisation's sign, as they do in iron.", "r²SCAN puts the magnetic metals Cr, Fe and Co too low in energy beside many of their compounds, so one that has been made can seem unstable, most of all where that element is among its competing phases.", "In our tests r²SCAN made most magnetic metals' net moments too large, a few by over half. A weak moment can be several times too large, and even a large one may not be real."], "caution": "Some of these results are doubtful; see the notes after them.", "values": {"magnetic_order": "ferromagnetic", "kind_of_order_is_decided_in_this_method": true, "net_moment_μB_per_formula_unit": 4.94, "magnetisation_T": 0.9, "site_moments_μB": {"Fe": 3.27, "Rh": 0.85, "Cu": 0.07}, "spin_polarisation_at_fermi_level_percent": -40, "list_of_orders": [{"order": "parallel spins", "energy_meV_per_magnetic_atom": 0}, {"order": "spins opposed in none of the Fe–Fe pairs at 4.14 Å, half at 4.92 Å and half at 6.43 Å", "energy_meV_per_magnetic_atom": 70}, {"order": "spins opposed in none of the Fe–Fe pairs at 4.14 Å, all at 4.92 Å and all at 6.43 Å", "energy_meV_per_magnetic_atom": 137}, {"order": "spins opposed in 2/3 of the Fe–Fe pairs at 4.14 Å, 2/3 at 4.92 Å and none at 6.43 Å", "energy_meV_per_magnetic_atom": 213}]}, "structure": {"cell": {"a": 4.142, "c": 12.9}, "sites": [["Fe", "3a", 0, 0, 0], ["Rh", "6c", 0, 0, 0.3978], ["Cu", "6c", 0, 0, 0.1918]], "relaxed_in": "r²SCAN", "starting_structure": "a calculated one from the Alexandria database"}, "ground_state": {"method": "r²SCAN", "program": "dft", "energy_above_hull_meV_per_atom": 98}, "notes_on_the_results": {"notes": ["By their coarse meshes of k-points, the list's energies can be several meV off.", "The polarisation is averaged over about 0.1 eV, and is negative since it favours the minority spin.", "This is the lowest state found from nine collinear starts. The list's distances and energies, per Fe, are from rougher runs with fewer k-points, on the structure relaxed from parallel spins. With the two compared states relaxed and with the full k-points, the best other state of short period (spins opposed in none of the pairs at 4.14 Å, all at 4.92 Å and all at 6.43 Å) lies 137 meV per Fe higher. An order that turns over less often, as with two layers up and two down, or unevenly, as with one spin in four, lies closer to parallel spins, at +69 meV per Fe with the full k-points, but isn't counted as the best other state. The list leaves out further states, from +221 up.", "The ground state leaves out spin–orbit coupling, which is strong on Rh, and can change or remove the moments, and with them the order and any gap."]}}